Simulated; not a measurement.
{"series": "Ions by the loss of NH2 from Ti(NH2)X2, in the gas", "what_changes": "the ligand X", "about": "These values are gathered from the members' own records, and the series may have further members that aren't given here. A pair of members is compared in the methods that have both. The methods disagree on it if two put it in opposite orders, each by more than any stated margin, and it's otherwise too close to tell if one is within that margin. Signs are counted likewise. A percentage is null where the mean size is within the margin. Agreement between methods doesn't show that they're right.", "quantities": [{"quantity": "the threshold at 0 K of dissociative attachment, with the electron on what is lost, in eV", "methods_and_checks": ["A threshold is the least energy that an electron has to bring for the parts at rest, with no barrier or resonance calculated, and a negative one means that the step gives out energy. Single points in PySCF, in a triple-zeta basis with diffuse functions (quadruple zeta for CCSD(T)), on ωB97X-D3(BJ) structures, with a shared spin–orbit shift and, unless the value is vertical, zero-point energy. A member may never have been made. Each ion has the lowest form that any start reached. Other isomers weren't searched for, and may lie lower. Thresholds of attachment aren't checked against measurements."], "members": [{"member": "e⁻ + TiF2(NH2) → TiF2 + NH2⁻ (X = F)", "ωB97M-V": 3.4, "PBE0-D3(BJ)": 3.48, "r²SCAN-D4": 3.57, "B2GP-PLYP-D3(BJ)": 3.43, "CCSD(T)": 3.53}, {"member": "e⁻ + TiCl2(NH2) → TiCl2 + NH2⁻ (X = Cl)", "ωB97M-V": 3.12, "PBE0-D3(BJ)": 3.26, "r²SCAN-D4": 3.39, "B2GP-PLYP-D3(BJ)": 3.2, "CCSD(T)": 3.28}, {"member": "e⁻ + Ti(NH2)(NMe2)2 → Ti(NMe2)2 + NH2⁻ (X = NMe2, dimethylamido)", "ωB97M-V": 3.46, "PBE0-D3(BJ)": 3.44, "r²SCAN-D4": 3.44, "B2GP-PLYP-D3(BJ)": 3.49}], "agreement": {"margin": 0.05, "all methods": {"on_each_member's_sign": {"agree": 3, "disagree": 0}, "on_each_pair's_order": {"agree": 1, "disagree": 1, "too_close_to_tell": 1}}, "PBE0-D3(BJ) against ωB97M-V": {"on_each_member's_sign": {"agree": 3, "disagree": 0}, "on_each_pair's_order": {"agree": 2, "disagree": 0, "too_close_to_tell": 1}, "mean_difference": 0.0667, "mean_absolute_difference_as_percent_of_the_mean_size": 2.4, "mean_absolute_difference_in_changes_between_members_as_percent_of_their_mean_size": 47.1}, "r²SCAN-D4 against ωB97M-V": {"on_each_member's_sign": {"agree": 3, "disagree": 0}, "on_each_pair's_order": {"agree": 1, "disagree": 1, "too_close_to_tell": 1}, "mean_difference": 0.14, "mean_absolute_difference_as_percent_of_the_mean_size": 4.6, "mean_absolute_difference_in_changes_between_members_as_percent_of_their_mean_size": 85.3}, "B2GP-PLYP-D3(BJ) against ωB97M-V": {"on_each_member's_sign": {"agree": 3, "disagree": 0}, "on_each_pair's_order": {"agree": 3, "disagree": 0}, "mean_difference": 0.0467, "mean_absolute_difference_as_percent_of_the_mean_size": 1.4, "mean_absolute_difference_in_changes_between_members_as_percent_of_their_mean_size": 14.7}, "CCSD(T) against ωB97M-V": {"on_each_member's_sign": {"agree": 2, "disagree": 0}, "on_each_pair's_order": {"agree": 1, "disagree": 0}, "mean_difference": 0.145, "mean_absolute_difference_as_percent_of_the_mean_size": 4.4, "mean_absolute_difference_in_changes_between_members_as_percent_of_their_mean_size": 10.7}}}, {"quantity": "the threshold at 0 K of dissociative ionisation, in eV", "methods_and_checks": ["A threshold is the least energy that an electron has to bring for the parts at rest, with no barrier or resonance calculated, and a negative one means that the step gives out energy. Single points in PySCF, in a triple-zeta basis with diffuse functions (quadruple zeta for CCSD(T)), on ωB97X-D3(BJ) structures, with a shared spin–orbit shift and, unless the value is vertical, zero-point energy. A member may never have been made. Each ion has the lowest form that any start reached. Other isomers weren't searched for, and may lie lower. The check that follows covers only the members that are marked as within it. On 16 measured thresholds of dissociative ionisation (of halomethanes, three hydrides and three carbonyls), ωB97M-V is off by a mean of 0.25 eV (2.1%), which passes the limit of 3% that was set beforehand, as do its trends."], "members": [{"member": "e⁻ + TiF2(NH2) → TiF2⁺ + NH2 + 2 e⁻ (X = F)", "ωB97M-V": 11.91, "PBE0-D3(BJ)": 11.92, "r²SCAN-D4": 11.97, "B2GP-PLYP-D3(BJ)": 11.97, "CCSD(T)": 12.13}, {"member": "e⁻ + Ti(NH2)(NMe2)2 → Ti(NMe2)2⁺ + NH2 + 2 e⁻ (X = NMe2, dimethylamido)", "ωB97M-V": 9.83, "PBE0-D3(BJ)": 9.71, "r²SCAN-D4": 9.74, "B2GP-PLYP-D3(BJ)": 9.79}], "agreement": {"margin": 0.05, "all methods": {"on_each_member's_sign": {"agree": 2, "disagree": 0}, "on_each_pair's_order": {"agree": 1, "disagree": 0}}, "PBE0-D3(BJ) against ωB97M-V": {"on_each_member's_sign": {"agree": 2, "disagree": 0}, "on_each_pair's_order": {"agree": 1, "disagree": 0}, "mean_difference": -0.055, "mean_absolute_difference_as_percent_of_the_mean_size": 0.6, "mean_absolute_difference_in_changes_between_members_as_percent_of_their_mean_size": 6.2}, "r²SCAN-D4 against ωB97M-V": {"on_each_member's_sign": {"agree": 2, "disagree": 0}, "on_each_pair's_order": {"agree": 1, "disagree": 0}, "mean_difference": -0.015, "mean_absolute_difference_as_percent_of_the_mean_size": 0.7, "mean_absolute_difference_in_changes_between_members_as_percent_of_their_mean_size": 7.2}, "B2GP-PLYP-D3(BJ) against ωB97M-V": {"on_each_member's_sign": {"agree": 2, "disagree": 0}, "on_each_pair's_order": {"agree": 1, "disagree": 0}, "mean_difference": 0.01, "mean_absolute_difference_as_percent_of_the_mean_size": 0.5, "mean_absolute_difference_in_changes_between_members_as_percent_of_their_mean_size": 4.8}}}, {"quantity": "the threshold at 0 K of dissociative attachment, with the electron on what remains, in eV", "methods_and_checks": ["A threshold is the least energy that an electron has to bring for the parts at rest, with no barrier or resonance calculated, and a negative one means that the step gives out energy. Single points in PySCF, in a triple-zeta basis with diffuse functions (quadruple zeta for CCSD(T)), on ωB97X-D3(BJ) structures, with a shared spin–orbit shift and, unless the value is vertical, zero-point energy. A member may never have been made. Each ion has the lowest form that any start reached. Other isomers weren't searched for, and may lie lower. Thresholds of attachment aren't checked against measurements."], "members": [{"member": "e⁻ + TiF2(NH2) → TiF2⁻ + NH2 (X = F)", "ωB97M-V": 3.0, "PBE0-D3(BJ)": 3.18, "r²SCAN-D4": 3.27, "B2GP-PLYP-D3(BJ)": 3.09, "CCSD(T)": 3.15}, {"member": "e⁻ + Ti(NH2)(NMe2)2 → Ti(NMe2)2⁻ + NH2 (X = NMe2, dimethylamido)", "note": "In the reference determinant of B2GP-PLYP-D3(BJ), Ti(NMe2)2⁻ is a mixture of spins (⟨S²⟩ is 1.41, against 0.75 for a pure doublet), which makes B2GP-PLYP-D3(BJ) less sure.", "ωB97M-V": 3.74, "PBE0-D3(BJ)": 3.73, "r²SCAN-D4": 3.78, "B2GP-PLYP-D3(BJ)": 3.96}], "agreement": {"margin": 0.05, "all methods": {"on_each_member's_sign": {"agree": 2, "disagree": 0}, "on_each_pair's_order": {"agree": 1, "disagree": 0}}, "PBE0-D3(BJ) against ωB97M-V": {"on_each_member's_sign": {"agree": 2, "disagree": 0}, "on_each_pair's_order": {"agree": 1, "disagree": 0}, "mean_difference": 0.085, "mean_absolute_difference_as_percent_of_the_mean_size": 2.8, "mean_absolute_difference_in_changes_between_members_as_percent_of_their_mean_size": 25.7}, "r²SCAN-D4 against ωB97M-V": {"on_each_member's_sign": {"agree": 2, "disagree": 0}, "on_each_pair's_order": {"agree": 1, "disagree": 0}, "mean_difference": 0.155, "mean_absolute_difference_as_percent_of_the_mean_size": 4.6, "mean_absolute_difference_in_changes_between_members_as_percent_of_their_mean_size": 31.1}, "B2GP-PLYP-D3(BJ) against ωB97M-V": {"on_each_member's_sign": {"agree": 2, "disagree": 0}, "on_each_pair's_order": {"agree": 1, "disagree": 0}, "mean_difference": 0.155, "mean_absolute_difference_as_percent_of_the_mean_size": 4.6, "mean_absolute_difference_in_changes_between_members_as_percent_of_their_mean_size": 17.6}}}]}